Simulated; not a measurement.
{"formula": "TiS", "space_group": "Pnma", "property": "band gap", "method": {"name": "HSE06, without phonons or spin–orbit coupling", "program": "dft", "known_error": "In our tests HSE06 closed several narrow gaps, of up to 0.3 eV, and an optical one of 0.75 eV. A zero can also be false where the real crystal has a lower symmetry."}, "notes": ["The calculation keeps the crystal's symmetry, so it could miss a gap that needs orbitals or charges to order, or atoms to pair."], "structure": {"cell": {"a": 6.22, "b": 3.322, "c": 5.88}, "sites": [["Ti", "4c", 0.0038, 0.25, 0.2047], ["S", "4c", 0.2271, 0.25, 0.5833]], "relaxed_in": "r²SCAN", "starting_structure": "a calculated one from the Open Quantum Materials Database"}, "values": {"band_gap_eV": 0.0}, "ground_state": {"method": "r²SCAN", "program": "dft", "energy_above_hull_meV_per_atom": 59, "band_gap_eV": 0.0, "magnetic_order": "none"}, "notes_on_the_results": {"notes": ["The remaining notes are on the crystal's structure and ground state.", "The crystal lies 59 meV per atom above another structure of this formula, one from the Materials Project in space group P-6m2."]}, "run_times": {"this_property": ["HSE06 single point with band energies (8 atoms, 128 k-points, bands at 11 k-points): 23 s on 16 vCPUs (AMD EPYC).", "HSE06 single point (8 atoms, 128 k-points): 18 s on 16 vCPUs (AMD EPYC).", "Together these used 11 vCPU-minutes."]}}